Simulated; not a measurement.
{"formula": "NiZrSe2", "space_group": "P2/m", "property": "relaxed structure and formation energy", "method": {"name": "r²SCAN", "program": "dft", "known_error": "On compounds other than oxides and halides in our tests, it missed measured formation enthalpies by 0.06 eV per atom and volumes by 1.6% on average. Its competing phases and elements may have used any of our builds. Put on one zero, their energies agreed within 0.13 meV per atom in nine of ten, but about one magnetic run in fifty ended in another state."}, "notes": ["A learned potential took the relaxation's first steps, and DFT finished it. No distortion of lower symmetry was looked for, except any that an order of spins or orbitals brings, so the crystal may be unstable against one.", "The hull is built from a list of measured and predicted phases of these elements, in the same method. Most of those were relaxed by a learned potential and then loosely by DFT, which in a few left the potential's cell as it was.", "In our tests the cohesive energies of 22 transition metals missed by 0.4 eV per atom on average, and a compound carries its elements' errors in proportion.", "The states at the Fermi level are averaged over about 0.1 eV.", "A label such as Zr1 counts that element's sites, in the structure's order.", "Our list of phases has no other structure of this formula, so none was compared."], "structure": {"cell": {"a": 6.097, "b": 3.864, "c": 6.59, "beta": 91.28}, "sites": [["Ni", "2m", 0.3299, 0, 0.3442], ["Zr", "1a", 0, 0, 0], ["Zr", "1f", 0, 0.5, 0.5], ["Se", "2m", 0.2668, 0, 0.6855], ["Se", "2n", 0.2641, 0.5, 0.1629]], "relaxed_in": "r²SCAN", "before_relaxation": {"source": "a calculated one from the Alexandria database", "space_group": "P2/m", "cell": {"a": 6.156, "b": 3.878, "c": 6.606, "beta": 91.5}, "sites": [["Ni", "2m", 0.3322, 0, 0.3464], ["Zr", "1a", 0, 0, 0], ["Zr", "1f", 0, 0.5, 0.5], ["Se", "2m", 0.2668, 0, 0.6881], ["Se", "2n", 0.2663, 0.5, 0.1619]]}}, "values": {"formation_energy_eV_per_atom": -1.086, "energy_above_hull_meV_per_atom": 97, "cohesive_energy_eV_per_atom": 4.94, "band_gap_eV": 0.0, "states_at_fermi_level_per_eV_per_atom": 0.11, "unenhanced_sommerfeld_coefficient_mJ_per_K2_per_mol_of_atoms": 0.26, "density_g_per_cm3": 6.59, "volume_Å3_per_atom": 19.41, "magnetic_order": "none", "dimensions_of_bonding": 3, "is_polar": false, "nearest_neighbours_Å": {"Ni–Se": 2.29, "Zr–Se": 2.66}, "neighbours": {"Ni": "4 Se (1 at 2.29, 2 at 2.30 and 1 at 2.47 Å), 1 Ni at 2.89 Å and 3 Zr (2 at 2.99 and 1 at 3.00 Å)", "Zr1": "6 Se (2 at 2.66 and 4 at 2.72 Å) and 2 Ni at 3.00 Å [ZrSe₆ octahedron, angles 87 to 93°]", "Zr2": "6 Se (2 at 2.77 and 4 at 2.79 Å) and 4 Ni at 2.99 Å [ZrSe₆ octahedron]", "Se1": "2 Ni at 2.29 and 2.47 Å and 3 Zr (1 at 2.66 and 2 at 2.79 Å)", "Se2": "2 Ni at 2.30 Å (114° apart) and 3 Zr (2 at 2.72 and 1 at 2.77 Å)"}, "shortest_distances_of_other_pairs_Å": {"Zr–Zr": 3.82}, "lowest_mixture_of_other_formulas": [{"formula": "ZrSe2", "space_group": "P-3m1", "share_of_atoms": 0.75, "formation_energy_eV_per_atom": -1.577, "structure_is_from": "the Materials Project"}, {"formula": "Ni", "share_of_atoms": 0.25}], "energy_above_that_mixture_meV_per_atom": 97}, "notes_on_the_results": {"notes": ["Through its 4 Se, Ni shares edges with 1 Ni and 3 Zr, and corners with 2 Ni (Ni–Se–Ni 114°) and 6 Zr. Through its 6 Se, Zr1 shares edges with 2 Ni and 6 Zr, and corners with 8 Ni. Through its 6 Se, Zr2 shares edges with 4 Ni and 6 Zr, and corners with 4 Ni.", "The formation energy is relative to ferromagnetic fcc Ni, ω-Zr (lower in r²SCAN than its usual form) and trigonal Se.", "No lower state came from starting with parallel or opposed spins.", "It has no gap, as the valence and conduction bands overlap, by at least 0.32 eV."]}, "run_times": {"relaxation_and_ground_state": ["The learned potential PET-OMat, first guess at the structure, which DFT may not use (8 atoms): 12 s on 4 vCPUs (AMD EPYC).", "r²SCAN single point, 7 runs (8 atoms): from 11 s (216 k-points, light settings) to 33 s (216 k-points, spin-polarised, light settings) on 4 vCPUs (AMD EPYC), summing to 2.1 min.", "r²SCAN single point, 5 runs: from 11 s (8 atoms, 560 k-points) to 17 s (16 atoms, 120 k-points, spin-polarised, light settings) on 16 vCPUs (AMD EPYC), summing to 75 s.", "r²SCAN relaxation (8 atoms, 240 k-points, 6 steps): 12 s on 16 vCPUs (AMD EPYC).", "r²SCAN single point with band energies, 2 runs (8 atoms, 294 k-points): 14 s (bands at 400 k-points) and 28 s (bands at 1,290 k-points) on 16 vCPUs (AMD EPYC).", "r²SCAN single point with band energies, 2 runs (8 atoms, 294 k-points): 24 s (bands at 45 k-points) and 24 s (bands at 25 k-points) on 4 vCPUs (AMD EPYC).", "Together these used 47 vCPU-minutes."]}}